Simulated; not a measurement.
{"material": "amorphous Ga₀.₆Y₀.₄O₁.₂₉N₀.₁₄ on 4H-SiC", "family": "amorphous insulators on GaN and silicon carbide", "design": {"channel": "4H-SiC", "host": "Ga", "guest": "Y", "share": 0.4, "nitrogen": 0.1}, "what": "one cell of amorphous Ga₀.₆Y₀.₄O₁.₂₉N₀.₁₄", "formula": "Ga28Y19N7O60", "method": "Quenched from the melt with the learned potential PET-MAD, which also gave the vibrations, and relaxed with its cell in r²SCAN (our DFT code). The gap with vibrations is from one snapshot, so its difference from the gap at rest is noisy. A gap is at Γ. It passes over one filled level for every 20 anions, and up to as many empty ones that are spread over fewer than ten atoms. The optical permittivity is from r²SCAN in VASP.", "check_against_measurements": {"summary": "Barriers for holes were compared with 18 photoemission values from three groups, mostly of simple oxides on GaN. A change of insulator within one group's values was 0.63 eV off, against 1.03 eV for predicting no change, but among the metal oxides alone it was hardly better than predicting no change. Barriers for electrons failed the same check (1.6 eV off, no better than no change), and oxynitrides, the interface's own dipole and the other properties are unchecked.", "properties": {"barrier for holes": {"bar": "missed, with an error in a change of 0.63 eV, where 0.5 was allowed and predicting no change gives 1.03", "least_change_taken_as_resolved": "0.65 eV"}}, "failed": {"barrier for electrons": "an error in a change of 1.63 eV, against a bar of 0.50 and 1.60 for predicting no change"}}, "known_limit": "Against 12 measured cases on GaN and SiC, ten of this method's conduction edges were within about 0.8 eV, as often high as low. MgO's was about 3 eV too low, and that of an oxide of Al and Ti 1.5 eV too high. So a change in the barrier for electrons between insulators was no better than predicting none.", "caveats": ["By our own rule, a cell is partly crystallised if its cations' strongest Bragg peak is over half a perfect crystal's. Glassy ones have 0.15 to 0.4 of it, and some lie between.", "The hybrid's gaps of these glasses can miss those of real films by about 2 eV either way. Silica's is 9.9 eV against a measured 8.9 (Afanas'ev and Stesmans, 2000), and MgO's barriers on GaN are 2.3 eV for holes and 0.1 for electrons, against a measured 1.2 and 2.8 (Supardan and colleagues, 2019)."], "quench_ps": 13.8, "partly_crystallised": false, "density_g_cm3": 5.099, "optical_permittivity_zz": 3.812, "gap_ev": {"r2scan": 2.848, "hse06": 3.802, "dielectric_dependent_pbe0": 4.641, "dielectric_dependent_pbe0_with_vibrations": 4.605}, "cations": {"Ga": {"anions_around": 4.25, "median_bond_angstrom": 1.886}, "Y": {"anions_around": 6.421, "median_bond_angstrom": 2.322}}, "largest_force_left_ev_angstrom": 0.034, "structure_from_learned_potential": {"lattice_angstrom": [[11.547, 0.0, 0.0], [0.0, 11.547, 0.0], [0.0, 0.0, 11.547]], "sites_fractional": [["O", 0.2794, 0.6561, 0.3496], ["Ga", 0.2097, 0.6345, 0.4888], ["N", 0.5382, 0.0192, 0.6856], ["O", 0.1815, 0.6874, 0.8217], ["Ga", 0.217, 0.3101, 0.1611], ["O", 0.7404, 0.0539, 0.9021], ["Y", 0.7257, 0.8404, 0.3873], ["Y", 0.4661, 0.8529, 0.5945], ["Ga", 0.0048, 0.3711, 0.3495], ["O", 0.2644, 0.5061, 0.5702], ["O", 0.8815, 0.0405, 0.2435], ["Ga", 0.4891, 0.4258, 0.2154], ["O", 0.6506, 0.1816, 0.4527], ["Y", 0.3692, 0.1289, 0.6384], ["O", 0.4846, 0.7699, 0.0234], ["Y", 0.3175, 0.053, 0.3177], ["Ga", 0.3941, 0.4142, 0.9908], ["Ga", 0.198, 0.2892, 0.8356], ["N", 0.3909, 0.5628, 0.9377], ["Y", 0.3331, 0.6056, 0.7358], ["O", 0.8871, 0.8714, 0.0225], ["O", 0.9423, 0.3101, 0.1922], ["O", 0.8768, 0.9116, 0.4766], ["O", 0.4907, 0.6041, 0.4958], ["O", 0.5174, 0.3779, 0.3583], ["Y", 0.4431, 0.1653, 0.0438], ["O", 0.4824, 0.0006, 0.9579], ["O", 0.2795, 0.7469, 0.5866], ["Y", 0.5313, 0.8878, 0.1811], ["N", 0.8817, 0.3408, 0.9294], ["O", 0.4807, 0.1064, 0.2247], ["Y", 0.7657, 0.4513, 0.7038], ["O", 0.4483, 0.7564, 0.7673], ["N", 0.709, 0.7623, 0.2034], ["O", 0.8671, 0.2964, 0.669], ["O", 0.9116, 0.5592, 0.7455], ["O", 0.3472, 0.2334, 0.466], ["Ga", 0.6428, 0.1201, 0.6019], ["Y", 0.014, 0.003, 0.3845], ["O", 0.2643, 0.2829, 0.6841], ["O", 0.5251, 0.3501, 0.071], ["Ga", 0.1554, 0.4016, 0.6402], ["Ga", 0.7265, 0.7774, 0.6987], ["O", 0.7814, 0.6616, 0.4524], ["Ga", 0.9697, 0.4664, 0.8634], ["Ga", 0.5893, 0.0536, 0.8406], ["Y", 0.7165, 0.3754, 0.3771], ["O", 0.0903, 0.896, 0.6654], ["O", 0.3356, 0.4218, 0.147], ["O", 0.2375, 0.6898, 0.0934], ["O", 0.2847, 0.9898, 0.746], ["Ga", 0.4371, 0.6754, 0.3621], ["O", 0.0013, 0.1231, 0.0369], ["O", 0.4533, 0.4583, 0.7229], ["Ga", 0.9894, 0.2896, 0.0407], ["Ga", 0.3898, 0.6537, 0.0757], ["O", 0.9809, 0.7086, 0.262], ["O", 0.1534, 0.8801, 0.41], ["O", 0.7055, 0.5884, 0.0234], ["Ga", 0.9102, 0.966, 0.6272], ["Ga", 0.6457, 0.6231, 0.1772], ["O", 0.15, 0.1292, 0.3647], ["Ga", 0.9433, 0.9892, 0.1085], ["Ga", 0.8538, 0.1924, 0.2509], ["N", 0.2644, 0.1564, 0.1367], ["O", 0.0068, 0.0864, 0.5677], ["O", 0.183, 0.9593, 0.9475], ["O", 0.6582, 0.9819, 0.2869], ["Y", 0.885, 0.169, 0.8139], ["O", 0.8886, 0.2494, 0.4004], ["Y", 0.8709, 0.699, 0.1013], ["O", 0.666, 0.454, 0.5407], ["Ga", 0.2097, 0.8945, 0.5594], ["Ga", 0.5316, 0.3341, 0.7881], ["N", 0.0747, 0.3393, 0.5136], ["Y", 0.1654, 0.567, 0.9711], ["Y", 0.3521, 0.877, 0.8935], ["O", 0.7856, 0.0753, 0.6617], ["O", 0.3407, 0.982, 0.5135], ["Ga", 0.6147, 0.129, 0.307], ["O", 0.6438, 0.8027, 0.5659], ["Ga", 0.1965, 0.2639, 0.4319], ["Ga", 0.1243, 0.006, 0.7985], ["O", 0.6721, 0.6259, 0.7004], ["Ga", 0.9314, 0.6335, 0.397], ["N", 0.1274, 0.438, 0.8015], ["Ga", 0.8218, 0.9169, 0.8815], ["O", 0.1295, 0.3664, 0.036], ["O", 0.4773, 0.6024, 0.2113], ["O", 0.5108, 0.8129, 0.3703], ["O", 0.8765, 0.8172, 0.6988], ["Ga", 0.9549, 0.2341, 0.5538], ["O", 0.896, 0.4822, 0.3603], ["O", 0.0511, 0.6458, 0.5117], ["Y", 0.5832, 0.6481, 0.8811], ["O", 0.9521, 0.9895, 0.8108], ["O", 0.1591, 0.3636, 0.3012], ["O", 0.0945, 0.1675, 0.8209], ["O", 0.3378, 0.2841, 0.9188], ["Y", 0.4507, 0.3982, 0.5346], ["O", 0.0851, 0.9509, 0.1763], ["O", 0.6468, 0.4334, 0.8525], ["Ga", 0.1591, 0.0579, 0.07], ["O", 0.9802, 0.5837, 0.9834], ["O", 0.563, 0.2107, 0.885], ["Ga", 0.6479, 0.6186, 0.5353], ["O", 0.6678, 0.4698, 0.2138], ["O", 0.7055, 0.2364, 0.2205], ["O", 0.7008, 0.8124, 0.8529], ["Y", 0.1779, 0.7909, 0.2415], ["O", 0.5398, 0.2558, 0.6451], ["Y", 0.7116, 0.3923, 0.0308], ["Y", 0.0315, 0.706, 0.7011], ["O", 0.3381, 0.8968, 0.2131]]}, "structure_after_r2scan": {"lattice_angstrom": [[11.51, -0.017, -0.135], [-0.017, 11.695, 0.035], [-0.135, 0.035, 11.37]], "sites_fractional": [["O", 0.2767, 0.6605, 0.3451], ["Ga", 0.2085, 0.638, 0.4853], ["N", 0.5403, 0.0204, 0.6909], ["O", 0.1772, 0.6803, 0.8138], ["Ga", 0.2182, 0.3113, 0.159], ["O", 0.7507, 0.047, 0.9025], ["Y", 0.7255, 0.8371, 0.3929], ["Y", 0.4683, 0.856, 0.598], ["Ga", 0.0003, 0.3715, 0.3464], ["O", 0.2627, 0.509, 0.5661], ["O", 0.879, 0.0436, 0.2364], ["Ga", 0.4904, 0.4296, 0.2194], ["O", 0.649, 0.184, 0.458], ["Y", 0.3702, 0.1298, 0.6373], ["O", 0.4826, 0.7717, 0.0264], ["Y", 0.3119, 0.0513, 0.3163], ["Ga", 0.3963, 0.4184, 0.9925], ["Ga", 0.2021, 0.2909, 0.8315], ["N", 0.3901, 0.5655, 0.9396], ["Y", 0.3339, 0.6076, 0.7337], ["O", 0.8972, 0.8697, 0.017], ["O", 0.9278, 0.315, 0.1823], ["O", 0.8828, 0.9039, 0.4812], ["O", 0.491, 0.5993, 0.4946], ["O", 0.5149, 0.3723, 0.362], ["Y", 0.4479, 0.1695, 0.0485], ["O", 0.489, 0.0022, 0.9683], ["O", 0.2835, 0.7487, 0.5828], ["Y", 0.5299, 0.8925, 0.1827], ["N", 0.8795, 0.3442, 0.9197], ["O", 0.4788, 0.1, 0.2286], ["Y", 0.7619, 0.4429, 0.7144], ["O", 0.4485, 0.7583, 0.77], ["N", 0.711, 0.7637, 0.2052], ["O", 0.8619, 0.2925, 0.6643], ["O", 0.9104, 0.5552, 0.7359], ["O", 0.3446, 0.2316, 0.4633], ["Ga", 0.6439, 0.1213, 0.6081], ["Y", 0.0114, 0.0023, 0.3821], ["O", 0.2669, 0.2854, 0.6778], ["O", 0.526, 0.3535, 0.0752], ["Ga", 0.1558, 0.4041, 0.6355], ["Ga", 0.724, 0.7698, 0.7066], ["O", 0.782, 0.6586, 0.4579], ["Ga", 0.9732, 0.4666, 0.8572], ["Ga", 0.5952, 0.0538, 0.8486], ["Y", 0.714, 0.3701, 0.3836], ["O", 0.0902, 0.8929, 0.6608], ["O", 0.3347, 0.4235, 0.1478], ["O", 0.2359, 0.694, 0.0887], ["O", 0.2866, 0.9892, 0.742], ["Ga", 0.4354, 0.6767, 0.3631], ["O", 0.9991, 0.1271, 0.0294], ["O", 0.4505, 0.458, 0.7255], ["Ga", 0.9876, 0.2923, 0.0351], ["Ga", 0.3883, 0.6565, 0.0776], ["O", 0.9806, 0.7075, 0.2596], ["O", 0.1554, 0.8847, 0.4048], ["O", 0.7083, 0.5863, 0.0307], ["Ga", 0.9155, 0.9665, 0.6302], ["Ga", 0.6493, 0.6241, 0.1858], ["O", 0.1446, 0.1291, 0.3611], ["Ga", 0.9421, 0.9932, 0.1015], ["Ga", 0.8487, 0.1929, 0.2445], ["N", 0.2656, 0.1613, 0.1321], ["O", 0.0064, 0.0877, 0.5641], ["O", 0.1896, 0.9618, 0.9469], ["O", 0.6595, 0.982, 0.2982], ["Y", 0.8895, 0.1675, 0.814], ["O", 0.8855, 0.2494, 0.3951], ["Y", 0.8699, 0.7006, 0.0957], ["O", 0.6655, 0.4509, 0.5454], ["Ga", 0.2123, 0.8942, 0.5581], ["Ga", 0.5248, 0.3321, 0.7967], ["N", 0.0719, 0.3379, 0.5102], ["Y", 0.166, 0.566, 0.9698], ["Y", 0.3593, 0.8796, 0.8986], ["O", 0.7889, 0.0719, 0.6614], ["O", 0.3429, 0.9832, 0.5116], ["Ga", 0.6135, 0.1272, 0.3122], ["O", 0.6433, 0.7981, 0.5704], ["Ga", 0.1923, 0.2614, 0.4302], ["Ga", 0.1292, 0.0072, 0.7955], ["O", 0.6717, 0.6199, 0.7064], ["Ga", 0.9281, 0.6311, 0.3938], ["N", 0.1293, 0.4365, 0.7982], ["Ga", 0.8286, 0.9105, 0.8722], ["O", 0.1285, 0.3667, 0.0321], ["O", 0.4779, 0.6032, 0.2137], ["O", 0.5088, 0.8128, 0.3714], ["O", 0.8725, 0.821, 0.7182], ["Ga", 0.953, 0.2332, 0.5513], ["O", 0.8928, 0.4822, 0.3569], ["O", 0.0506, 0.6466, 0.5096], ["Y", 0.5825, 0.6456, 0.8868], ["O", 0.9611, 0.9933, 0.8064], ["O", 0.1536, 0.3604, 0.2967], ["O", 0.1021, 0.1677, 0.8183], ["O", 0.3484, 0.2899, 0.9119], ["Y", 0.4463, 0.3961, 0.5374], ["O", 0.0854, 0.9576, 0.1733], ["O", 0.6397, 0.4331, 0.8627], ["Ga", 0.1592, 0.0628, 0.0653], ["O", 0.9806, 0.5837, 0.9785], ["O", 0.5707, 0.2085, 0.8927], ["Ga", 0.6483, 0.6124, 0.5383], ["O", 0.665, 0.4715, 0.2227], ["O", 0.6975, 0.2344, 0.2193], ["O", 0.6993, 0.8064, 0.8616], ["Y", 0.1753, 0.7948, 0.2348], ["O", 0.5386, 0.2559, 0.6515], ["Y", 0.7149, 0.3917, 0.0389], ["Y", 0.0262, 0.7054, 0.6979], ["O", 0.3354, 0.8996, 0.2069]]}, "run_times": ["r²SCAN and HSE06 on the channel's crystal in our DFT code (8 atoms): 8 s on 16 vCPUs (Intel Xeon).", "melt, quench and vibrations of the glass with PET-MAD, 6 runs (114 atoms): 1,025 to 2,283 s each on 4 vCPUs (AMD EPYC, Intel Xeon).", "r²SCAN relaxation of the glass in our DFT code, 6 runs (114 atoms): 193 to 865 s each on 16 vCPUs (AMD EPYC, Intel Xeon).", "levels of the glass in our DFT code, once with HSE06 and twice with dielectric-dependent PBE0, 6 runs (114 atoms): 347 to 786 s each on 16 vCPUs (AMD EPYC).", "melt and quench of the insulator on the channel with PET-MAD, 10 runs (289 atoms): 1,306 to 3,503 s each on 16 vCPUs (AMD EPYC).", "r²SCAN relaxation of the stack in our DFT code, 10 runs (385 atoms): 258 to 488 s each on 16 vCPUs (AMD EPYC, Intel Xeon)."]}